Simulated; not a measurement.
{"formula": "NaGa2I3", "space_group": "I4/mmm", "property": "effective masses", "method": {"name": "r²SCAN+rVV10 without spin–orbit coupling or phonons, as the bare bands' conductivity masses, averaged over each edge's carriers at 300 K", "program": "The DFT code and BoltzTraP2 26.3.1", "known_error": "In our tests against HSE06 with spin–orbit coupling, r²SCAN's mean masses were 8% off for the electrons of 12 semiconductors and 13% off for the holes of nine, which were mostly too light."}, "notes": ["A carrier's mass is the harmonic mean over directions.", "The distance to the next band is the least at one k-point, among the states within 0.1 eV of the edge.", "Spin–orbit coupling on its heavy atoms can change the masses markedly.", "Coordinates of k are in the reciprocal axes of the conventional cell.", "The remaining notes are on the crystal's structure and ground state.", "The gap of a halide in r²SCAN+rVV10 is typically 25 to 35% too narrow, by our tests."], "values": {"electron_mass_mₑ": 0.35, "electron_masses_by_direction_mₑ": {"in the ab plane": 0.26, "along c": 1.0}, "electron_density_of_states_mass_mₑ": 1.0, "effective_density_of_conduction_states_at_300_K_per_cm3": 2.5e+19, "conduction_bottom_at": "zone-boundary point k = (0.5, 0, 0.5)", "distance_to_the_next_conduction_band_eV": 0.17, "hole_mass_mₑ": 0.36, "hole_masses_by_direction_mₑ": {"in the ab plane": 0.25, "along c": 2.7}, "hole_density_of_states_mass_mₑ": 1.4, "effective_density_of_valence_states_at_300_K_per_cm3": 4e+19, "valence_top_at": "near k = (0.45, 0, 0.9)", "distance_to_the_next_valence_band_eV": 0.18}, "structure": {"cell": {"a": 4.578, "c": 19.449}, "sites": [["Na", "2a", 0, 0, 0], ["Ga", "4e", 0, 0, 0.3342], ["I", "2b", 0, 0, 0.5], ["I", "4e", 0, 0, 0.1634]], "relaxed_in": "r²SCAN+rVV10", "starting_structure": "a calculated one from the Alexandria database"}, "ground_state": {"method": "r²SCAN+rVV10", "program": "dft", "energy_above_hull_meV_per_atom": 96, "magnetic_order": "none"}, "run_times": {"this_property": ["r²SCAN+rVV10 single point with band energies, 3 runs (6 atoms, 75 k-points): from 8 s (bands at 1 k-point) to 15 s (bands at 101 k-points) on 4 vCPUs (Intel Xeon), summing to 34 s.", "r²SCAN+rVV10 single point with band energies, 4 runs (6 atoms, 75 k-points): from 8 s (bands at 229 k-points) to 15 s (bands at 320 k-points) on 16 vCPUs, summing to 41 s.", "BoltzTraP2, band interpolation and Boltzmann transport (6 atoms, 4 bands, 596 irreducible k-points): 23 s on 4 vCPUs (AMD EPYC).", "Together these used 15 vCPU-minutes."]}}